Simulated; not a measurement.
{"formula": "NiMnIn2O6", "space_group": "P2_1/c", "property": "band gap and magnetic moments under pressure", "method": {"name": "r²SCAN+U (U = 2.4 eV on Ni and 1.7 eV on Mn), from cells of slightly less and more volume with the shape and atoms relaxed, at 0 K", "program": "dft", "known_error": "In our tests of r²SCAN on nine mostly stiff crystals without moments, the gap's dE/d ln V was on average 1.0 eV from the measured one and its dE/dP 7 meV per GPa, though a soft crystal's error per GPa can be many times that, and those tests say nothing of a magnet's slopes."}, "notes": ["The remaining notes are on the crystal's structure and ground state.", "In our tests on oxides, the gap in r²SCAN with a U missed measured ones by 0.5 eV on average, and was about as often too wide as too narrow.", "r²SCAN+U can choose the wrong magnetic order, or give one to a crystal that really has none."], "values": {"gap_slope_with_pressure_meV_per_GPa": 16.7, "gap_slope_with_log_volume_eV": -3.16, "least_direct_gap_slope_with_log_volume_eV": -3.03, "log_moment_slope_with_log_volume": 0.26, "hydrostatic_bulk_modulus_GPa": 189}, "structure": {"cell": {"a": 5.139, "b": 5.352, "c": 9.136, "beta": 124.02}, "sites": [["Ni", "2a", 0, 0, 0], ["Mn", "2d", 0.5, 0, 0.5], ["In", "4e", 0.2246, 0.0631, 0.7472], ["O", "4e", 0.1406, 0.1896, 0.4377], ["O", "4e", 0.2448, 0.7062, 0.4281], ["O", "4e", 0.3882, 0.0577, 0.2621]], "relaxed_in": "r²SCAN+U (U = 2.4 eV on Ni and 1.7 eV on Mn)", "starting_structure": "a calculated one from the Materials Project"}, "ground_state": {"method": "r²SCAN+U", "program": "dft", "energy_above_hull_meV_per_atom": 43, "band_gap_eV": 1.78, "magnetic_order": "ferromagnetic"}, "notes_on_the_results": {"notes": ["With 2% less and more volume (steps of 0.02 in ln V), and the shape and atoms relaxed, in the same magnetic order, the pressure changes by +3.99 and −3.57 GPa, which is a bulk modulus of 189 GPa. Each 1% of volume changes a by 0.25%, b by 0.21% and c by 0.45%, and the angles too.", "The r²SCAN+U gap changes by +67 meV when squeezed and by −60 meV when stretched, so dE/d ln V is −3.16 eV and dE/dP is 16.7 meV per GPa.", "The least direct gap changes by +64 meV when squeezed and by −58 meV when stretched, so its dE/d ln V is −3.03 eV and its dE/dP is 16.1 meV per GPa.", "The integral of the spin density's size, which is 0.54 μB per atom, changes by −0.50% when squeezed and by +0.53% when stretched, so d ln m/d ln V is 0.26. The net moment doesn't change."]}, "run_times": {"this_property": ["r²SCAN+U relaxation in a fixed cell, 9 runs (20 atoms, 200 k-points, spin-polarised): from 23 s (3 steps) to 54 s (4 steps) on 16 vCPUs (AMD EPYC), summing to 5.9 min.", "r²SCAN+U single point with band energies, 3 runs (20 atoms, 200 k-points, spin-polarised): from 15 s (bands at 56 k-points) to 25 s (bands at 72 k-points) on 16 vCPUs (AMD EPYC), summing to 62 s.", "Together these used 1.8 vCPU-hours."]}}